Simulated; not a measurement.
{"formula": "Ac2Ni2In", "space_group": "Cmmm", "property": "plasma frequency and Fermi velocity", "method": {"name": "r²SCAN", "program": "The DFT code and BoltzTraP2 26.3.1", "known_error": "In our tests on 28 metals, its plasma frequencies missed the measured ones by 13% in the median and were mostly too high, most of all in the magnets Fe and FeSn, at 1.7 and 2.6 times the measured."}, "notes": ["BoltzTraP2 interpolated the bands from 678 irreducible k-points. The sums over the Fermi surface are at 300 K, without spin–orbit coupling. The plasma frequency is Drude's, unscreened. All electrons are taken to have one mean free path λ, which isn't calculated. Correlations that make electrons heavier are left out."], "structure": {"cell": {"a": 4.118, "b": 15.158, "c": 4.102}, "sites": [["Ac", "4i", 0, 0.136, 0], ["Ni", "4j", 0, 0.2935, 0.5], ["In", "2c", 0.5, 0, 0.5]], "relaxed_in": "r²SCAN", "starting_structure": "a calculated one from the Open Quantum Materials Database"}, "values": {"plasma_frequency_eV": 3.94, "rms_fermi_velocity_1e5_m_per_s": 4.83, "resistivity_times_mean_free_path_1e-16_ohm_m2": 16.1, "lowest_plasma_frequency_eV": 2.83, "highest_plasma_frequency_eV": 4.62, "resistivity_times_mean_free_path_along_best_axis_1e-16_ohm_m2": 11.7, "resistivity_times_mean_free_path_along_worst_axis_1e-16_ohm_m2": 26.9}, "ground_state": {"method": "r²SCAN", "program": "dft", "energy_above_hull_meV_per_atom": 6, "magnetic_order": "none"}, "notes_on_the_results": {"notes": ["The plasma frequency is 4.62 eV along a, 4.15 along c and 2.83 along b, with a root mean square of 3.94. On their own k-mesh, these sums have 0.65 states per eV and atom at the Fermi level.", "The resistivity times λ is 11.7 × 10⁻¹⁶ Ω m² along a, 15.6 along c and 26.9 along b, with a harmonic mean of 16.1."]}, "run_times": {"this_property": ["r²SCAN single point with band energies, 2 runs (5 atoms, 384 k-points): 37 s (bands at 112 k-points) and 51 s (bands at 264 k-points) on 4 vCPUs (Intel Xeon).", "r²SCAN single point with band energies, 3 runs (5 atoms, 384 k-points): from 15 s (bands at 320 k-points) to 38 s (bands at 678 k-points) on 16 vCPUs (Intel Xeon), summing to 69 s.", "BoltzTraP2, band interpolation and Boltzmann transport, 3 runs (5 atoms, 5 bands): from 3 s (112 irreducible k-points) to 6 s (678 irreducible k-points) on 4 vCPUs (AMD EPYC), summing to 13 s.", "Together these used 25 vCPU-minutes."]}}